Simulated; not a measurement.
{"formula": "NaTl2TiI6", "space_group": "P1", "property": "a calculation that gave no result", "of": {"calculation": "magnetocrystalline anisotropy", "settings": {"functional": "r2SCAN", "self-consistent": false}}, "method": {"name": "magnetocrystalline anisotropy, for the crystal as relaxed in r²SCAN+U+rVV10 (U = 1.4 eV on Ti)", "program": "dft"}, "notes": ["The remaining notes are on the crystal's structure and ground state.", "In our tests on five chlorides and bromides, the gap in r²SCAN with a U was up to 1.5 eV too narrow.", "r²SCAN+U+rVV10 can choose the wrong magnetic order, or give one to a crystal that really has none.", "A U can give moments to a compound with one d electron that really has none, as it does the metal SrVO₃, and VO₂, whose ions really pair.", "With a U, an order of the d orbitals can distort a crystal far more than it really does."], "caution": "The crystal's structure or ground state is in some doubt; see the notes after the results.", "structure": {"cell": {"a": 8.041, "b": 8.041, "c": 8.066, "alpha": 61.64, "beta": 61.43, "gamma": 61.79}, "sites": [["Na", "1a", 0, 0, 0], ["Tl", "1a", 0.2199, 0.2157, 0.2183], ["Tl", "1a", 0.73, 0.7287, 0.7319], ["Ti", "1a", 0.5048, 0.5043, 0.5039], ["I", "1a", 0.1833, 0.3507, 0.7343], ["I", "1a", 0.2882, 0.8314, 0.6498], ["I", "1a", 0.3507, 0.739, 0.1814], ["I", "1a", 0.6518, 0.2826, 0.8323], ["I", "1a", 0.7325, 0.1828, 0.3512], ["I", "1a", 0.8335, 0.6493, 0.2846]], "relaxed_in": "r²SCAN+U+rVV10 (U = 1.4 eV on Ti)", "starting_structure": "a calculated one from the Alexandria database"}, "ground_state": {"method": "r²SCAN+U+rVV10", "program": "dft", "energy_above_hull_meV_per_atom": 42, "magnetic_order": "ferromagnetic", "kind_of_order_is_decided_in_this_method": false}, "notes_on_the_results": {"notes": ["The anisotropy is not settled, since second variation couldn't be solved, and self-consistent runs alone aren't made for an order of so low a symmetry. The finest k-mesh has 60 points, with a smearing of 0.05 eV.", "The remaining notes are on the crystal's structure and ground state.", "The crystal's structure is within 0.1 Å of space group R3.", "The crystal's relaxation began in space group R3 with 10 atoms in the primitive cell, and didn't keep that symmetry.", "The magnetic order is undecided, since the lowest states are too close to rank with confidence. The spins lie 8.0 Å or more apart and hardly couple, so they would be paramagnetic at all but the lowest temperatures.", "The gap depends on the order: in r²SCAN+U+rVV10 and on the same k-points, another state, with opposed spins and no net moment, has a gap that is 0.13 eV wider."]}, "run_times": {"this_calculation": ["r²SCAN single point with force-theorem magnetic anisotropy, stopped by an error (10 atoms, 3×3×3 k-mesh, spin-polarised): 46 s on 16 vCPUs (AMD EPYC).", "r²SCAN single point (10 atoms, 3×3×3 k-mesh, spin-polarised): 66 s on 4 vCPUs (AMD EPYC).", "r²SCAN single point (10 atoms, 60 k-points, spin-polarised): 39 s on 16 vCPUs (AMD EPYC).", "pymatgen, Ewald sums of magnetic dipoles: 2 s on 4 vCPUs (Intel Xeon).", "Together these used 27 vCPU-minutes."]}}